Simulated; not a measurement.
{"formula": "Ni7GeAs2", "space_group": "I4/mmm", "property": "relaxed structure and formation energy", "method": {"name": "r²SCAN", "program": "dft", "known_error": "On compounds other than oxides and halides in our tests, it missed measured formation enthalpies by 0.06 eV per atom and volumes by 1.6% on average. Its competing phases and elements may have used any of our builds. Put on one zero, their energies agreed within 0.13 meV per atom in nine of ten, but about one magnetic run in fifty ended in another state."}, "notes": ["A learned potential took the relaxation's first steps, and DFT finished it. No distortion of lower symmetry was looked for, except any that an order of spins or orbitals brings, so the crystal may be unstable against one.", "The hull is built from a list of measured and predicted phases of these elements, in the same method. Most of those were relaxed by a learned potential and then loosely by DFT, which in a few left the potential's cell as it was.", "In our tests the cohesive energies of 22 transition metals missed by 0.4 eV per atom on average, and a compound carries its elements' errors in proportion.", "The states at the Fermi level are averaged over about 0.1 eV.", "A label such as Ni1 counts that element's sites, in the structure's order.", "The formation energy is relative to ferromagnetic fcc Ni, diamond Ge and black As (not its usual form).", "Our list of phases has no other structure of this formula, so none was compared."], "structure": {"cell": {"a": 3.609, "c": 18.904}, "sites": [["Ni", "2a", 0, 0, 0], ["Ni", "4d", 0, 0.5, 0.25], ["Ni", "8g", 0, 0.5, 0.0909], ["Ge", "2b", 0, 0, 0.5], ["As", "4e", 0, 0, 0.1698]], "relaxed_in": "r²SCAN", "before_relaxation": {"source": "a calculated one from the Alexandria database", "space_group": "I4/mmm", "cell": {"a": 3.659, "c": 19.031}, "sites": [["Ni", "2a", 0, 0, 0], ["Ni", "4d", 0, 0.5, 0.25], ["Ni", "8g", 0, 0.5, 0.0915], ["Ge", "2b", 0, 0, 0.5], ["As", "4e", 0, 0, 0.1699]]}}, "values": {"formation_energy_eV_per_atom": -0.226, "energy_above_hull_meV_per_atom": 22, "cohesive_energy_eV_per_atom": 4.44, "band_gap_eV": 0.0, "states_at_fermi_level_per_eV_per_atom": 0.39, "unenhanced_sommerfeld_coefficient_mJ_per_K2_per_mol_of_atoms": 0.92, "density_g_per_cm3": 8.54, "volume_Å3_per_atom": 12.31, "magnetic_order": "none", "dimensions_of_bonding": 3, "is_polar": false, "nearest_neighbours_Å": {"Ni–As": 2.34, "Ni–Ge": 2.49, "Ni–Ni": 2.49}, "neighbours": {"Ni1": "8 Ni at 2.49 Å and 4 Ge at 2.55 Å [cuboctahedron]", "Ni2": "4 As at 2.36 Å and 6 Ni (4 at 2.55 and 2 at 3.01 Å) [NiAs₄ tetrahedron, angles 100 to 114°]", "Ni3": "2 As at 2.34 Å, 7 Ni (2 at 2.49, 4 at 2.55 and 1 at 3.01 Å) and 2 Ge at 2.49 Å", "Ge": "12 Ni (8 at 2.49 and 4 at 2.55 Å) [cuboctahedron]", "As": "8 Ni (4 at 2.34 and 4 at 2.36 Å) [AsNi₈ cube]"}, "shortest_distances_of_other_pairs_Å": {"Ge–Ge": 3.61}, "lowest_mixture_of_other_formulas": [{"formula": "Ni12As5", "space_group": "I4/m", "share_of_atoms": 0.415, "formation_energy_eV_per_atom": -0.224, "structure_is_by_analogy": true}, {"formula": "Ni3Ge", "space_group": "Pm-3m", "share_of_atoms": 0.4, "formation_energy_eV_per_atom": -0.244, "structure_is_from": "the Materials Project"}, {"formula": "Ni11As8", "space_group": "P4_12_12", "share_of_atoms": 0.185, "formation_energy_eV_per_atom": -0.309, "structure_is_from": "the Materials Project"}], "energy_above_that_mixture_meV_per_atom": 22}, "notes_on_the_results": {"notes": ["Through its 4 As, Ni2 shares edges with 6 Ni, and corners with 16 Ni (Ni–As–Ni 100 to 180°). Through its 2 As, Ni3 shares an edge with 1 Ni, and corners with 12 Ni (Ni–As–Ni 66 to 180°). That count leaves out Ge.", "The relaxed crystal is itself among the listed phases, one from Alexandria.", "No lower state came from starting with parallel spins."]}, "run_times": {"relaxation_and_ground_state": ["The learned potential PET-OMat, first guess at the structure, which DFT may not use (10 atoms): 10 s on 4 vCPUs (Intel Xeon).", "r²SCAN single point, 4 runs (10 atoms): from 8 s (256 k-points, light settings) to 27 s (800 k-points) on 4 vCPUs (Intel Xeon), summing to 65 s.", "r²SCAN single point (10 atoms, 256 k-points, spin-polarised, light settings): 5 s on 16 vCPUs (AMD EPYC).", "r²SCAN relaxation (10 atoms, 288 k-points, 8 steps): 33 s on 4 vCPUs (Intel Xeon).", "r²SCAN single point with band energies (10 atoms, 512 k-points, bands at 184 k-points): 40 s on 4 vCPUs (Intel Xeon).", "Together these used 11 vCPU-minutes."]}}